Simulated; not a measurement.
{"formula": "GaAlSb2", "space_group": "R3m", "property": "surface energy and band edges", "of": {"face": "(0 0 0 1)", "terminations": ["Sb, with Al at 0.89 Å beneath it as cut", "Ga, with Sb at 0.88 Å beneath it as cut"]}, "method": {"name": "r²SCAN+rVV10 on a slab", "program": "dft"}, "notes": ["The cut breaks 6.1 Ga–Sb (2.65 Å) bonds per nm², for the two new faces together.", "The slab's two sides differ, so its energy and stress are their means, and any pair of numbers is in the order of the terminations.", "The slab is bare and stoichiometric. A learned potential (PET-OMat) chose its cut.", "The values leave out spin–orbit coupling.", "The remaining notes are on the crystal's structure and ground state.", "Without spin–orbit coupling, a narrow gap in r²SCAN+rVV10 of a compound of Sb, Te, Hg or Tl can be too wide as well as too narrow.", "With spin–orbit coupling a gap in r²SCAN+rVV10 is usually too narrow, so it needn't be nearer the real one than the gap without."], "caution": "Some of these results are doubtful; see the notes after them.", "values": {"mean_surface_energy_J_per_m2": null, "ionisation_energy_eV": null, "electron_affinity_eV": null}, "structure": {"cell": {"a": 4.338, "c": 21.234}, "sites": [["Ga", "3a", 0, 0, 0], ["Al", "3a", 0, 0, 0.4997], ["Sb", "3a", 0, 0, 0.1246], ["Sb", "3a", 0, 0, 0.6253]], "relaxed_in": "r²SCAN+rVV10", "starting_structure": "a calculated one from the Materials Project", "slab": {"atoms": 12, "thickness_A": 21.2, "surface_cell": {"a": 4.34, "b": 4.34, "gamma": 120.0}}}, "ground_state": {"method": "r²SCAN+rVV10", "program": "dft", "energy_above_hull_meV_per_atom": 3, "magnetic_order": "none"}, "notes_on_the_results": {"notes": ["As cut, the slab has an electric field inside, from a polar cut or from charge that passes between its sides, and it wasn't relaxed. Another termination of this face needn't have one. Such a field tilts a slab's levels, and makes its energy depend on its thickness. So its figures are unreliable, and none is given as a value."], "on_the_method": {"known_error": "None applies, since it gives no value."}}, "run_times": {"this_property": ["The learned potential PET-OMat, first guess at the structure, which DFT may not use (4 atoms): 8 s on 4 vCPUs (Intel Xeon).", "The learned potential PET-OMat, screening and relaxations of candidate slabs, 5 runs (at most 128 atoms): from 26 s (1 face) to 2.1 min (12 faces) on 16 vCPUs, summing to 4.7 min.", "r²SCAN+rVV10 relaxation in a fixed cell, 4 runs (cell with vacuum): from 22 s (28 atoms, 12 k-points, 4 steps) to 39 s (40 atoms, 9 k-points, 5 steps) on 16 vCPUs (AMD EPYC), summing to 2.0 min.", "r²SCAN+rVV10 single point, 12 runs: from 17 s (28 atoms, 9 k-points, cell with vacuum) to 2.1 min (48 atoms, 52 k-points, cell with vacuum) on 16 vCPUs (AMD EPYC), summing to 12 min.", "r²SCAN+rVV10 single point, 14 runs: from 7 s (4 atoms, 256 k-points) to 2.4 min (40 atoms, 21 k-points, cell with vacuum) on 4 vCPUs, summing to 13 min.", "r²SCAN+rVV10 single point (40 atoms, 21 k-points, cell with vacuum): 4 s on one H100 GPU.", "r²SCAN+rVV10 single point with band energies, 2 runs (40 atoms, cell with vacuum): 55 s (21 k-points, bands at 21 k-points) and 80 s (16 k-points, bands at 20 k-points) on 16 vCPUs (AMD EPYC).", "r²SCAN+rVV10 single point with band energies, 2 runs (4 atoms, bands at 1 k-point): 3 s (108 k-points) and 9 s (196 k-points) on 4 vCPUs.", "HSE06 single point with band energies (4 atoms, 108 k-points, bands at 1 k-point): 10 s on 16 vCPUs (AMD EPYC).", "HSE06 single point, 2 runs (28 atoms, cell with vacuum): 11 min (9 k-points) and 19 min (8 k-points) on 16 vCPUs (AMD EPYC).", "Together these used 14 vCPU-hours and 4 s of an H100.", "These runs were for 7 cuts of its faces together."]}}